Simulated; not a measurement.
{"material": "PdPb₂ on InP(110)", "family": "metallic compounds on III–V and II–VI semiconductors", "design": {"semiconductor": "InP", "face": "(110)", "contact": "PdPb2"}, "name": "PdPb₂ on InP(110)", "semiconductor": "InP", "semiconductor_face": "(110)", "contact": "PdPb2", "contact_structure": "relaxed from COD 1524520", "contact_space_group": "I4/mcm", "spin": "none, so any magnetic order is left out", "terminating_element": null, "segregated_element": null, "method": "Periodic cells of alternating semiconductor and contact, each with two interfaces and its own orientation of the contact, which takes the strain. The learned potential PET-MAD chose each cell's endings and arrangement. Our DFT code then relaxed all but the semiconductor's middle in r²SCAN (PAW, 480 eV). A barrier joins r²SCAN's Fermi level to the bulk's HSE06 band edges through the electrostatic potential in that middle, with spin–orbit coupling in the valence edge. It and the interface energy are means of the cell's two interfaces. The interface energy is against the bulk semiconductor and the strained contact, whose strain energy is the learned potential's, at the chemical potentials given, which are in the middle of any range that is left free, and against the pure element for any added atoms. That with no reservoir has each cell at the potentials that favour it least, of those that the two crystals allow. A relaxation has settled once its forces are under 0.12 eV/Å and the next step promises under 0.03 eV, or once they are under 0.35 eV/Å and two steps have gained under 0.03 eV.", "check_against_measurements": {"summary": "This method failed its comparison with measurements on such contacts. Against 47 published barriers of cleanly laid contacts on III–V crystals, nearly all pure metals and two on an antimony-covered face, it was 0.30 eV off (root mean square), and 0.19 eV too low on average. The difference between two contacts on one crystal was 0.22 eV off, which is worse than the 0.17 eV of predicting none, though the difference between two semiconductors under one metal did beat that. These compounds, the ordered alloys and interface energies are unchecked. So these values are this method's, and aren't known to be a real contact's.", "properties": {}}, "notes": ["with one cell, the barrier is that of the arrangement found, and another search could give a different one", "every interface is clean and at 0 K; the search lets the outer 3 to 4 Å of each crystal mix, which for a reactive metal can take up most or all of the contact, as that may be only 11 Å thick", "the search is short and can miss the lowest arrangement, and the barriers have no image lowering or band bending", "the k-mesh is shifted to leave out the zone's centre, so states at a band's very edge aren't sampled; a negative barrier means that the Fermi level lies in the band, and its size is rough", "VASP supplied the band edges' small steps from the k-mesh to the true extrema, and the spin–orbit shift"], "electron_barrier_eV": 0.43, "hole_barrier_eV": 0.91, "hse06_band_gap_eV": 1.34, "interface_energy_J_per_m2": 0.65, "interface_energy_with_no_reservoir_J_per_m2": 0.69, "values_are": "means over the cells", "cells_without_a_result": 0, "barrier_standard_error_eV": 0.14, "barrier_standard_error_is": "from the 0.14 eV by which such a contact's cells usually scatter", "chemical_potentials_against_the_elements_eV": {"In": -0.38, "P": -0.38, "Pd": -0.33, "Pb": -0.17}, "cells": [{"contact_face": "(101)", "contact_strains_percent": [5.9, -1.6], "area_angstrom2": 98.6, "formula": "In52P52Pb35Pd19", "electron_barrier_eV": 0.43, "hole_barrier_eV": 0.91, "interface_energy_J_per_m2": 0.65, "k_mesh": [4, 2, 1], "largest_force_eV_per_angstrom": 0.07, "relaxation_settled": true, "thickest_mixed_layer_angstrom": 0.0, "contact_atoms": 54, "contact_atoms_over_3.6_angstrom_from_the_semiconductors": 36, "structure_from_the_learned_potential": {"lattice_angstrom": [[0.0, 5.904, 0.0], [-16.698, 0.0, 0.0], [6.659, -2.201, 40.529]], "species": ["Pb", "Pb", "Pb", "Pd", "Pd", "Pd", "Pb", "Pb", "Pb", "Pb", "Pb", "Pb", "Pd", "Pd", "Pd", "Pb", "Pb", "Pb", "P", "P", "In", "In", "In", "P", "P", "In", "In", "P", "In", "P", "P", "In", "P", "In", "P", "In", "P", "In", "P", "In", "P", "In", "In", "In", "In", "In", "P", "P", "P", "P", "In", "In", "In", "In", "P", "P", "P", "P", "In", "In", "In", "In", "P", "P", "P", "P", "In", "In", "In", "In", "P", "P", "P", "P", "In", "In", "In", "In", "P", "P", "P", "P", "In", "In", "In", "In", "P", "P", "P", "P", "In", "P", "In", "P", "P", "In", "P", "In", "In", "In", "P", "In", "P", "P", "In", "P", "P", "In", "In", "P", "P", "In", "P", "In", "In", "P", "In", "P", "In", "In", "P", "P", "Pd", "Pb", "Pb", "Pd", "Pd", "Pb", "Pd", "Pb", "Pb", "Pb", "Pb", "Pb", "Pd", "Pd", "Pd", "Pb", "Pb", "Pb", "Pb", "Pb", "Pb", "Pd", "Pd", "Pd", "Pb", "Pb", "Pb", "Pb", "Pb", "Pb", "Pd", "Pd", "Pd", "Pb", "Pb", "Pb"], "cartesian_positions_angstrom": [[-5.882, 4.474, -16.457], [-11.296, 2.554, -16.369], [-0.386, 0.605, -16.114], [-3.269, 0.225, -16.243], [-8.774, 4.035, -16.034], [-14.141, 2.51, -15.914], [-2.461, 3.385, -15.795], [-13.478, 5.584, -15.577], [-7.935, 1.273, -15.551], [-4.95, 1.509, -14.339], [-16.084, 3.774, -14.208], [-10.421, 5.478, -14.178], [-4.566, 4.547, -13.989], [-15.444, 0.927, -13.826], [-9.937, 2.548, -13.797], [-12.783, 3.147, -13.32], [-7.31, 3.89, -13.279], [-2.21, 3.818, -12.729], [-14.451, 1.44, -11.689], [-10.382, 1.594, -11.652], [-0.092, 0.071, -11.611], [-4.344, 5.872, -11.543], [-12.406, 5.806, -11.504], [-6.33, 1.666, -11.543], [-2.218, 1.5, -11.391], [-8.32, 0.104, -11.333], [-14.622, 2.919, -9.522], [-16.679, 4.458, -9.49], [-10.415, 2.939, -9.436], [-12.511, 4.389, -9.385], [-4.175, 4.474, -9.371], [-6.236, 2.975, -9.361], [-8.344, 4.433, -9.332], [-2.091, 2.968, -9.298], [-14.604, 1.5, -7.364], [-16.656, 5.879, -7.334], [-10.446, 1.478, -7.326], [-12.532, 5.9, -7.307], [-6.267, 1.48, -7.294], [-4.179, 0.02, -7.283], [-2.057, 1.45, -7.268], [-8.361, 0.016, -7.268], [-10.436, 2.952, -5.218], [-6.262, 2.952, -5.218], [-2.087, 2.952, -5.218], [-14.611, 2.952, -5.218], [-12.524, 4.428, -5.218], [-8.349, 4.428, -5.218], [-4.174, 4.428, -5.218], [0.0, 4.428, -5.218], [-8.349, 0.0, -3.131], [-4.174, 0.0, -3.131], [0.0, 0.0, -3.131], [-12.524, 0.0, -3.131], [-10.436, 1.476, -3.131], [-6.262, 1.476, -3.131], [-2.087, 1.476, -3.131], [-14.611, 1.476, -3.131], [-6.262, 2.952, -1.044], [-2.087, 2.952, -1.044], [-14.611, 2.952, -1.044], [-10.436, 2.952, -1.044], [-8.349, 4.428, -1.044], [-4.174, 4.428, -1.044], [0.0, 4.428, -1.044], [-12.524, 4.428, -1.044], [-4.174, 0.0, 1.044], [0.0, 0.0, 1.044], [-12.524, 0.0, 1.044], [-8.349, 0.0, 1.044], [-6.262, 1.476, 1.044], [-2.087, 1.476, 1.044], [-14.611, 1.476, 1.044], [-10.436, 1.476, 1.044], [-2.087, 2.952, 3.131], [-14.611, 2.952, 3.131], [-10.436, 2.952, 3.131], [-6.262, 2.952, 3.131], [-4.174, 4.428, 3.131], [0.0, 4.428, 3.131], [-12.524, 4.428, 3.131], [-8.349, 4.428, 3.131], [0.0, 0.0, 5.218], [-12.524, 0.0, 5.218], [-8.349, 0.0, 5.218], [-4.174, 0.0, 5.218], [-2.087, 1.476, 5.218], [-14.611, 1.476, 5.218], [-10.436, 1.476, 5.218], [-6.262, 1.476, 5.218], [-10.444, 2.956, 7.29], [-12.538, 4.411, 7.29], [-6.258, 2.957, 7.291], [-8.35, 4.426, 7.303], [-0.015, 4.42, 7.302], [-14.629, 2.939, 7.317], [-4.17, 4.427, 7.315], [-2.095, 2.934, 7.328], [-8.365, 0.033, 9.367], [-12.553, 5.88, 9.37], [-10.47, 1.471, 9.364], [-0.026, 5.897, 9.384], [-6.244, 1.468, 9.367], [-14.629, 1.451, 9.408], [-4.154, 5.887, 9.414], [-2.098, 1.488, 9.462], [-8.374, 4.455, 11.441], [-10.442, 2.954, 11.44], [-6.287, 2.98, 11.419], [-0.015, 4.41, 11.453], [-12.589, 4.382, 11.455], [-14.677, 2.885, 11.531], [-4.151, 4.448, 11.551], [-2.082, 2.904, 11.623], [-12.626, 0.144, 13.374], [-10.471, 1.483, 13.52], [-4.226, 0.171, 13.544], [-6.37, 1.574, 13.539], [-8.44, 5.786, 13.64], [-16.598, 5.573, 13.749], [-14.798, 1.644, 13.823], [-1.757, 1.533, 13.861], [-0.038, 3.043, 14.826], [-6.029, 3.901, 15.085], [-11.144, 3.402, 15.338], [-2.992, 0.973, 15.782], [-14.052, 2.754, 15.8], [-2.517, 3.982, 15.835], [-8.61, 4.585, 16.045], [-13.532, 5.794, 16.246], [-8.028, 1.664, 16.419], [-16.059, 4.021, 17.38], [-4.922, 2.056, 17.56], [-10.618, 0.074, 17.652], [-4.014, 5.227, 18.007], [-9.886, 3.036, 18.082], [-15.224, 1.187, 18.059], [-1.408, 0.897, 18.118], [-12.738, 2.806, 18.324], [-6.973, 4.86, 18.363], [-7.866, 1.777, 19.83], [-2.295, 3.648, 19.643], [-13.466, 5.601, 19.785], [-5.225, 3.433, 20.106], [-16.492, 5.331, 20.056], [-10.848, 1.383, 20.225], [-4.557, 0.534, 20.56], [-15.77, 2.468, 20.515], [-10.085, 4.452, 20.603], [-7.208, 4.764, 21.959], [-1.681, 0.638, 21.89], [-12.819, 2.683, 21.804], [-6.45, 1.887, 22.384], [-1.011, 3.676, 22.305], [-12.026, 5.632, 22.33], [-3.894, 3.441, 22.723], [-15.135, 5.394, 22.642], [-9.455, 1.552, 22.833]]}, "structure_relaxed_in_r2scan": {"lattice_angstrom": [[0.0, 5.904, 0.0], [-16.698, 0.0, 0.0], [6.684, -2.227, 40.5]], "species": ["Pb", "Pb", "Pb", "Pd", "Pd", "Pd", "Pb", "Pb", "Pb", "Pb", "Pb", "Pb", "Pd", "Pd", "Pd", "Pb", "Pb", "Pb", "P", "P", "In", "In", "In", "P", "P", "In", "In", "P", "In", "P", "P", "In", "P", "In", "P", "In", "P", "In", "P", "In", "P", "In", "In", "In", "In", "In", "P", "P", "P", "P", "In", "In", "In", "In", "P", "P", "P", "P", "In", "In", "In", "In", "P", "P", "P", "P", "In", "In", "In", "In", "P", "P", "P", "P", "In", "In", "In", "In", "P", "P", "P", "P", "In", "In", "In", "In", "P", "P", "P", "P", "In", "P", "In", "P", "P", "In", "P", "In", "In", "In", "P", "In", "P", "P", "In", "P", "P", "In", "In", "P", "P", "In", "P", "In", "In", "P", "In", "P", "In", "In", "P", "P", "Pd", "Pb", "Pb", "Pd", "Pd", "Pb", "Pd", "Pb", "Pb", "Pb", "Pb", "Pb", "Pd", "Pd", "Pd", "Pb", "Pb", "Pb", "Pb", "Pb", "Pb", "Pd", "Pd", "Pd", "Pb", "Pb", "Pb", "Pb", "Pb", "Pb", "Pd", "Pd", "Pd", "Pb", "Pb", "Pb"], "cartesian_positions_angstrom": [[-5.881, 4.502, -16.485], [-11.304, 2.611, -16.39], [-0.353, 0.628, -16.2], [-3.299, 0.23, -16.215], [-8.752, 4.046, -16.046], [-14.17, 2.439, -15.936], [-2.352, 3.479, -15.816], [-13.458, 5.545, -15.599], [-7.88, 1.315, -15.555], [-4.916, 1.558, -14.308], [-16.04, 3.673, -14.189], [-10.403, 5.512, -14.218], [-4.593, 4.581, -13.981], [-15.461, 0.76, -13.808], [-9.915, 2.517, -13.777], [-12.734, 3.166, -13.305], [-7.308, 3.866, -13.298], [-2.205, 3.849, -12.744], [-14.456, 1.489, -11.728], [-10.392, 1.588, -11.613], [-0.098, 0.074, -11.578], [-4.377, 5.848, -11.503], [-12.406, 5.816, -11.511], [-6.34, 1.664, -11.543], [-2.243, 1.481, -11.441], [-8.332, 0.079, -11.37], [-14.62, 2.903, -9.525], [-16.687, 4.44, -9.484], [-10.423, 2.951, -9.423], [-12.526, 4.396, -9.386], [-4.192, 4.448, -9.35], [-6.262, 2.965, -9.355], [-8.357, 4.439, -9.331], [-2.102, 2.937, -9.333], [-14.614, 1.496, -7.355], [-16.662, 5.876, -7.34], [-10.454, 1.478, -7.321], [-12.54, 5.901, -7.312], [-6.271, 1.473, -7.286], [-4.177, 0.023, -7.287], [-2.06, 1.454, -7.274], [-8.367, 0.019, -7.275], [-10.436, 2.952, -5.218], [-6.262, 2.952, -5.218], [-2.087, 2.952, -5.218], [-14.611, 2.952, -5.218], [-12.524, 4.428, -5.218], [-8.349, 4.428, -5.218], [-4.174, 4.428, -5.218], [0.0, 4.428, -5.218], [-8.349, 0.0, -3.131], [-4.174, 0.0, -3.131], [0.0, 0.0, -3.131], [-12.524, 0.0, -3.131], [-10.436, 1.476, -3.131], [-6.262, 1.476, -3.131], [-2.087, 1.476, -3.131], [-14.611, 1.476, -3.131], [-6.262, 2.952, -1.044], [-2.087, 2.952, -1.044], [-14.611, 2.952, -1.044], [-10.436, 2.952, -1.044], [-8.349, 4.428, -1.044], [-4.174, 4.428, -1.044], [0.0, 4.428, -1.044], [-12.524, 4.428, -1.044], [-4.174, 0.0, 1.044], [0.0, 0.0, 1.044], [-12.524, 0.0, 1.044], [-8.349, 0.0, 1.044], [-6.262, 1.476, 1.044], [-2.087, 1.476, 1.044], [-14.611, 1.476, 1.044], [-10.436, 1.476, 1.044], [-2.087, 2.952, 3.131], [-14.611, 2.952, 3.131], [-10.436, 2.952, 3.131], [-6.262, 2.952, 3.131], [-4.174, 4.428, 3.131], [0.0, 4.428, 3.131], [-12.524, 4.428, 3.131], [-8.349, 4.428, 3.131], [0.0, 0.0, 5.218], [-12.524, 0.0, 5.218], [-8.349, 0.0, 5.218], [-4.174, 0.0, 5.218], [-2.087, 1.476, 5.218], [-14.611, 1.476, 5.218], [-10.436, 1.476, 5.218], [-6.262, 1.476, 5.218], [-10.442, 2.956, 7.296], [-12.535, 4.413, 7.291], [-6.258, 2.958, 7.297], [-8.351, 4.429, 7.305], [-0.01, 4.422, 7.301], [-14.625, 2.939, 7.322], [-4.17, 4.428, 7.308], [-2.091, 2.939, 7.326], [-8.361, 0.033, 9.376], [-12.55, 5.872, 9.38], [-10.47, 1.468, 9.364], [-0.021, 5.886, 9.398], [-6.243, 1.467, 9.367], [-14.625, 1.445, 9.407], [-4.151, 5.887, 9.407], [-2.092, 1.484, 9.44], [-8.369, 4.442, 11.435], [-10.438, 2.94, 11.452], [-6.272, 2.973, 11.426], [-0.006, 4.392, 11.458], [-12.588, 4.371, 11.467], [-14.673, 2.868, 11.534], [-4.15, 4.455, 11.536], [-2.082, 2.91, 11.589], [-12.647, 0.159, 13.37], [-10.47, 1.459, 13.522], [-4.218, 0.192, 13.544], [-6.362, 1.607, 13.578], [-8.419, 5.783, 13.619], [-16.631, 5.527, 13.789], [-14.846, 1.631, 13.829], [-1.77, 1.513, 13.789], [-0.115, 3.03, 14.934], [-6.016, 3.96, 15.108], [-11.104, 3.384, 15.374], [-2.938, 1.067, 15.788], [-14.053, 2.718, 15.807], [-2.534, 4.002, 15.883], [-8.599, 4.62, 16.05], [-13.519, 5.8, 16.265], [-8.035, 1.674, 16.397], [-16.067, 4.043, 17.413], [-5.025, 1.997, 17.536], [-10.645, 0.052, 17.677], [-3.946, 5.299, 18.0], [-9.884, 3.042, 18.099], [-15.228, 1.172, 18.099], [-1.394, 0.921, 18.18], [-12.743, 2.794, 18.345], [-6.968, 4.847, 18.39], [-7.823, 1.758, 19.784], [-2.304, 3.61, 19.608], [-13.42, 5.562, 19.771], [-5.168, 3.404, 20.043], [-16.467, 5.312, 20.066], [-10.852, 1.363, 20.226], [-4.519, 0.552, 20.571], [-15.733, 2.473, 20.54], [-10.055, 4.454, 20.654], [-7.206, 4.741, 21.945], [-1.681, 0.626, 21.874], [-12.838, 2.673, 21.781], [-6.443, 1.908, 22.308], [-1.033, 3.689, 22.278], [-12.058, 5.621, 22.332], [-3.889, 3.493, 22.715], [-15.122, 5.436, 22.645], [-9.403, 1.589, 22.808]]}}], "run_times": ["structure search with the learned potential PET-MAD (158 atoms): 736 s on 16 vCPUs (Intel Xeon).", "r²SCAN relaxation in our DFT code (158 atoms): 217 s on 16 vCPUs (AMD EPYC).", "r²SCAN single point in our DFT code (158 atoms): 1,252 s on 16 vCPUs (Intel Xeon)."]}